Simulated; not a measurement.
{"formula": "Sr2Pt2Zn", "space_group": "Immm", "property": "electric field gradients and quadrupole couplings", "method": {"name": "r²SCAN", "program": "dft", "known_error": "These runs use's own PAW data, which differ from the ground state's."}, "notes": ["The gradients are for atoms at rest. Vzz is the tensor's principal value of largest size. A coupling is the size of eQVzz/h, for the isotope's tabulated quadrupole moment Q (Stone, IAEA, INDC(NDS)-0833, 2021).", "Spin–orbit coupling is left out, which can move the gradients at and beside Pt. In our tests it moved some heavy elements' by next to nothing, and Bi's in Bi₂Se₃ by over half.", "We haven't compared a gradient at Pt with measurement, so the known error doesn't cover it."], "caution": "Some of these results are doubtful; see the notes after them.", "values": {"sites": {"Sr": {"Vzz_1e21_V_per_m2": -6.0, "asymmetry": 0.91, "isotope": "87Sr", "quadrupole_coupling_size_MHz": 44.2, "highest_NQR_line_MHz": 6.85}, "Pt": {"Vzz_1e21_V_per_m2": -33.2, "asymmetry": 0.82, "Vzz_axis": "along b (towards a neighbouring Pt)"}, "Zn": {"Vzz_1e21_V_per_m2": 9.11, "asymmetry": 0.7, "isotope": "67Zn", "quadrupole_coupling_size_MHz": 26.9, "highest_NQR_line_MHz": 7.47}}}, "structure": {"cell": {"a": 4.355, "b": 5.769, "c": 9.314}, "sites": [["Sr", "4i", 0, 0, 0.3053], ["Pt", "4g", 0, 0.2511, 0], ["Zn", "2b", 0, 0.5, 0.5]], "relaxed_in": "r²SCAN", "starting_structure": "a calculated one from the Alexandria database"}, "ground_state": {"method": "r²SCAN", "program": "dft", "energy_above_hull_meV_per_atom": 0, "magnetic_order": "none"}, "notes_on_the_results": {"notes": ["By Löwdin's projections in the DFT code, Pt's d orbitals hold 9.19 electrons, and dxy + dx²−y² − (dxz + dyz)/2 − dz² is +0.08, with z along the axis of Vzz. These counts move charge from anions to cations, so they compare only between sites with like neighbours, and to about 0.03 electron. A positive imbalance makes Vzz more positive, but uneven p orbitals, which aren't counted, often outweigh it.", "The gradient at Pt is what is left of large parts that cancel.", "At Sr and Zn, a coarser mesh of k-points may change the gradient by up to a quarter, or by 0.04 × 10²¹ V/m² where it is small.", "Where the asymmetry is near 1, Vzz's sign and axis say little."]}, "run_times": {"this_property": ["r²SCAN single point with electric field gradients (5 atoms, 3,645 k-points): 63 s on 4 vCPUs (Intel Xeon).", "r²SCAN single point with electric field gradients on a coarser k-mesh as a check (5 atoms, 1,944 k-points): 44 s on 4 vCPUs (Intel Xeon).", "r²SCAN single point (5 atoms, 784 k-points): 16 s on 4 vCPUs (AMD EPYC).", "Together these used 8.2 vCPU-minutes."]}}